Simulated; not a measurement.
{"formula": "NbSe2", "space_group": "P-6m2", "property": "a calculation that gave no result", "of": {"calculation": "magnetocrystalline anisotropy", "settings": {"functional": "r2SCAN", "self-consistent": false}}, "method": {"name": "magnetocrystalline anisotropy, for the crystal as relaxed in r²SCAN+rVV10", "program": "dft"}, "notes": ["The remaining notes are on the crystal's structure and ground state.", "r²SCAN+rVV10 can give a metal moments that are too large, or that the real one lacks, and can choose the wrong order."], "caution": "The crystal's structure or ground state is in some doubt; see the notes after the results.", "structure": {"cell": {"a": 3.474, "c": 25.707}, "sites": [["Nb", "1a", 0, 0, 0], ["Nb", "1d", "1/3", "2/3", 0.5], ["Nb", "2g", 0, 0, 0.2487], ["Se", "2g", 0, 0, 0.4351], ["Se", "2h", "1/3", "2/3", 0.0648], ["Se", "2i", "2/3", "1/3", 0.184], ["Se", "2i", "2/3", "1/3", 0.3137]], "relaxed_in": "r²SCAN+rVV10", "starting_structure": "a measured one from the Crystallography Open Database"}, "ground_state": {"method": "r²SCAN+rVV10", "program": "dft", "energy_above_hull_meV_per_atom": 0, "magnetic_order": "ferromagnetic", "kind_of_order_is_decided_in_this_method": false}, "notes_on_the_results": {"notes": ["The anisotropy is not settled, since the spins' response to spin–orbit coupling could not be solved.", "The remaining notes are on the crystal's structure and ground state.", "The magnetic order is undecided, since the lowest states are too close to rank with confidence."]}, "run_times": {"this_calculation": ["r²SCAN single point with force-theorem magnetic anisotropy, stopped by an error (12 atoms, 242 k-points, spin-polarised): 49 s on 16 vCPUs (AMD EPYC)."]}}